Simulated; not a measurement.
{"formula": "Zr5TaSi4", "space_group": "P4/m", "property": "Bader charges", "method": {"name": "r²SCAN, with Bader's analysis of the density", "program": "our DFT code", "known_error": "In our tests on over 100 crystals, our DFT code's and VASP's mean charges of an element differed by 0.01 e in the median, and by about 0.3 e at most, in perchlorates, where our DFT code's match a calculation with all the electrons."}, "notes": ["Sites are numbered by element in the order of the structure's list, and are given only where an element's atoms differ by 0.05 e or more.", "A Bader charge is not an oxidation state: in a salt it's usually smaller, and in an alloy it also counts how the atoms share the space.", "Our own script averages the atoms' charges, and gives any maximum of the density on a bond between two like atoms of a non-metal or metalloid to those atoms.", "Electrons between the atoms, as in an electride, count as an atom's unless the density has a maximum there.", "The values leave out spin–orbit coupling."], "structure": {"cell": {"a": 6.978, "c": 3.732}, "sites": [["Zr", "1a", 0, 0, 0], ["Zr", "4k", 0.1794, 0.3296, 0.5], ["Ta", "1c", 0.5, 0.5, 0], ["Si", "4j", 0.1258, 0.6215, 0]], "relaxed_in": "r²SCAN", "starting_structure": "a calculated one, made by putting other elements into a structure from the Materials Project or the Crystallography Open Database and relaxing it with the learned potential PET-OMat"}, "values": {"mean_charges_e": {"Zr": 1.22, "Ta": 0.23, "Si": -1.59}, "charges_of_unlike_sites_e": {"Zr1": 0.94, "Zr2": 1.29}, "mean_basin_volumes_Å3": {"Zr": 15.6, "Ta": 20.3, "Si": 20.9}}, "ground_state": {"method": "r²SCAN", "program": "our DFT code", "energy_above_hull_meV_per_atom": 7, "magnetic_order": "none"}, "run_times": {"this_property": ["Our DFT code, r²SCAN single point with Bader charges (10 atoms, 450 k-points): 30 s on 4 vCPUs (AMD EPYC)."]}}